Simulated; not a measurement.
{"formula": "Yb4Mg3H14", "space_group": "P-62m", "property": "surface energy and band edges", "of": {"face": "(1 0 -1 2)", "terminations": ["H, with MgH2 at 0.14 Å beneath it as cut", "H, with H at 0.12 Å, H at 0.22 Å and YbH at 0.42 Å beneath it as cut"]}, "method": {"name": "r²SCAN on a slab", "program": "dft"}, "notes": ["The cut breaks 15.7 Yb–H (2.25 to 2.40 Å) and 9.1 Mg–H (1.81 to 2.32 Å) bonds per nm², for the two new faces together.", "The slab's two sides differ, so its energy and stress are their means, and any pair of numbers is in the order of the terminations.", "The slab is bare and stoichiometric. A learned potential (PET-OMat) chose its cut and starting positions, from which r²SCAN relaxed it, with its middle held.", "The values leave out spin–orbit coupling.", "The remaining notes are on the crystal's structure and ground state.", "r²SCAN binds trivalent Yb too weakly, by about 0.6 eV for each Yb atom beyond its usual error, and divalent YbCl₂ by 0.4, in our tests against measurement.", "r²SCAN puts ytterbium's filled 4f states too high, so the real gap may be much wider than r²SCAN's.", "With spin–orbit coupling a gap in r²SCAN is usually too narrow, so it needn't be nearer the real one than the gap without."], "caution": "Some of these results are doubtful; see the notes after them.", "structure": {"cell": {"a": 6.115, "c": 6.712}, "sites": [["Yb", "2c", "1/3", "2/3", 0], ["Yb", "2e", 0, 0, 0.2339], ["Mg", "3g", 0.4383, 0, 0.5], ["H", "2d", "1/3", "2/3", 0.5], ["H", "3f", 0.7367, 0, 0], ["H", "3g", 0.7739, 0, 0.5], ["H", "6i", 0.382, 0, 0.2163]], "relaxed_in": "r²SCAN", "starting_structure": "a calculated one from the Materials Project", "slab": {"atoms": 126, "thickness_A": 17.0, "surface_cell": {"a": 6.11, "b": 12.54, "gamma": 90.0}}}, "values": {"mean_surface_energy_J_per_m2": null, "ionisation_energy_eV": null, "electron_affinity_eV": null}, "ground_state": {"method": "r²SCAN", "program": "dft", "energy_above_hull_meV_per_atom": 14, "magnetic_order": "none"}, "notes_on_the_results": {"notes": ["More than 3.5 Å below the face, neighbouring atoms move 0.5 Å against each other as the slab relaxes, so it may no longer be a piece of this crystal. So its figures are unreliable, and none is given as a value."], "on_the_method": {"known_error": "None applies, since it gives no value."}}, "run_times": {"this_property": ["The learned potential PET-OMat, first guess at the structure, which DFT may not use (21 atoms): 7 s on 4 vCPUs (Intel Xeon).", "The learned potential PET-OMat, screening and relaxations of candidate slabs, 4 runs (at most 128 atoms): from 2.7 min (1 face) to 20 min (12 faces) on 16 vCPUs, summing to 37 min.", "r²SCAN single point, 35 runs: from 12 s (21 atoms, 810 k-points) to 12 min (210 atoms, 30 k-points, cell with vacuum) on 16 vCPUs (AMD EPYC), summing to 1.8 h.", "r²SCAN single point, 4 runs (21 atoms): from 16 s (150 k-points) to 58 s (180 k-points) on 4 vCPUs (AMD EPYC), summing to 2.5 min.", "r²SCAN relaxation in a fixed cell, 14 runs (cell with vacuum): from 52 s (63 atoms, 24 k-points, 2 steps) to 9.6 min (168 atoms, 18 k-points, 9 steps) on 16 vCPUs (AMD EPYC), summing to 55 min.", "r²SCAN single point with band energies, 3 runs (bands at 17 k-points, cell with vacuum): from 5.4 min (126 atoms, 45 k-points) to 11 min (168 atoms, 36 k-points) on 16 vCPUs (AMD EPYC), summing to 26 min.", "r²SCAN single point with band energies, 2 runs (21 atoms, bands at 1 k-point): 9 s (100 k-points) and 13 s (5×5×5 k-mesh) on 4 vCPUs (AMD EPYC).", "HSE06 single point with band energies (21 atoms, 100 k-points, bands at 5 k-points): 2.2 min on 16 vCPUs (AMD EPYC).", "HSE06 single point, with its SCF unconverged, 4 runs (105 atoms, 8 k-points, cell with vacuum): 33 to 45 min each on 32 vCPUs (AMD EPYC), summing to 2.6 h.", "Together these used 144 vCPU-hours.", "These runs were for 8 cuts of its faces together."]}}